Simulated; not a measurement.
{"formula": "GaSe2", "space_group": "P1", "property": "self-trapping of a carrier as a small polaron", "of": {"carrier": "electron"}, "method": {"name": "r²SCAN+rVV10 supercell at one k-point, searched from several distortions in PBEsol, with the carrier's self-interaction avoided by taking its energy from an orbital of the distorted, neutral cell and its forces from a run with a twentieth of it, and corrected for the cell's size", "program": "VASP 6.6.1, with our DFT code for the permittivities, and pydefect 0.10.1 for the correction", "known_error": "In 34 cases in oxides and halides, of which only three were free holes, it agreed with measurement on whether a carrier traps itself."}, "notes": ["A starting distortion around a single atom was calculated for Ga, and for no other element.", "Only a few of the crystal's bonds and sites were distorted, so a trap elsewhere isn't ruled out."], "caution": "The crystal's structure or ground state is in some doubt; see the notes after the results.", "structure": {"cell": {"a": 3.849, "b": 6.041, "c": 6.901, "alpha": 69.54, "beta": 87.06, "gamma": 81.91}, "sites": [["Ga", "1a", 0, 0, 0], ["Ga", "1a", 0.324, 0.582, 0.739], ["Se", "1a", 0.1234, 0.9949, 0.6667], ["Se", "1a", 0.4014, 0.4863, 0.4292], ["Se", "1a", 0.4973, 0.8919, 0.2387], ["Se", "1a", 0.8427, 0.4184, 0.9709]], "relaxed_in": "r²SCAN+rVV10", "starting_structure": "a calculated one from the Alexandria database"}, "values": {"trapping_energy_eV": 0.0}, "ground_state": {"method": "r²SCAN+rVV10", "program": "our DFT code", "energy_above_hull_meV_per_atom": 82, "magnetic_order": "none"}, "notes_on_the_results": {"notes": ["The supercell has 48 atoms, and its images lie 10.6 Å apart. In that cell, at one mean-value k-point, away from Γ, VASP relaxed three starting distortions with PBEsol, in which none bound the electron, and then the likeliest of them with r²SCAN+rVV10. In r²SCAN+rVV10, at that k-point, the undistorted cell's lowest empty orbital is 84% on Se and 16% on Ga, counting only what lies within spheres about the atoms, which would miss much of it if it is s-like.", "No self-trapped electron was found. Held on and around one Ga (one with 4 Se neighbours), it costs 0.53 eV more than a free electron at the conduction-band bottom, and is on the verge of spreading out. So the trapping energy is given as 0. A large polaron, wider than the cell, isn't ruled out.", "The remaining notes are on the crystal's structure and ground state.", "At its size, the gap in r²SCAN+rVV10 is typically 20 to 40% too narrow, by our tests, and can be under half the real one."]}, "run_times": {"this_property": ["Our DFT code, r²SCAN single point, 2 runs (6 atoms): 13 s (72 k-points) and 30 s (280 k-points) on 4 vCPUs (AMD EPYC).", "Our DFT code, r²SCAN single point with band energies, 3 runs (6 atoms, 72 k-points): from 17 s (bands at 75 k-points) to 27 s (bands at 216 k-points) on 4 vCPUs (AMD EPYC), summing to 66 s.", "Our DFT code, r²SCAN DFPT Γ-point phonons, permittivity and Born charges with their ground state (6 atoms, 160 k-points, 576-point k-mesh for the density and further k-points of its own for the field's response): 1.9 min on 16 vCPUs (AMD EPYC).", "pydefect, finite-size charge corrections: 3 s on 4 vCPUs (AMD EPYC)."]}}